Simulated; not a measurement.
{"formula": "TiCuAl", "space_group": "P-62m", "property": "optical response and colour of a metal", "method": {"name": "r²SCAN", "program": "dft", "known_error": "In our tests on 21 metals, its reflectance near 633 nm missed the measured one by 4 percentage points in the median, but by 19 to 28 in copper, TiN and AuAl₂, and in an earlier test by 38 in VN."}, "notes": ["The spectrum is that of independent particles, without local fields or spin–orbit coupling. The free electrons' damping isn't calculated, but taken as 0.1 eV. The transitions between bands are smeared by 0.1 eV, and their lifetimes, which would smooth peaks and dips, are left out.", "A reflectance is a flat surface's at normal incidence, and the colour is that of its mirror reflection in daylight. They and ε are means over polarisations. The film is free-standing and has that mean ε, and the sunlight is AM1.5G. The sphere is far smaller than the wavelength, and a value for a range is a mean over photon energy.", "r²SCAN puts the filled d bands of Cu too high, so any transitions from them begin too low, in a true metal by some tenths of an eV.", "The lowest plasmon is taken as the first energy at which ε₁ rises through zero with an ε₂ under 2, or under 5 if that zero is sharp. The strongest peak of energy loss can lie far higher. Over 8 eV ε₁ often grazes zero, so the plasmon can be many eV wide, and another zero could have counted. Its energy hasn't been tested against measurement."], "structure": {"cell": {"a": 7.025, "c": 3.041}, "sites": [["Ti", "3f", 0.3878, 0, 0], ["Cu", "1a", 0, 0, 0], ["Cu", "2d", "1/3", "2/3", 0.5], ["Al", "3g", 0.7259, 0, 0.5]], "relaxed_in": "r²SCAN", "starting_structure": "a calculated one from the Alexandria database"}, "values": {"unscreened_plasma_energy_of_free_electrons_eV": 2.41, "least_unscreened_plasma_energy_over_polarisations_eV": 2.27, "polarisation_of_plasmon_and_onset": "along c", "lowest_plasmon_eV": 16.09, "interband_onset_eV": null, "reflectance_percent": {"450 nm": 50, "550 nm": 54, "633 nm": 56, "650 nm": 57}, "permittivity_at_633_nm": {"ε1": -0.06, "ε2": 23}, "interband_ε2": {"0.5 eV": 40, "0.75 eV": 27, "1 eV": 34, "1.25 eV": 41, "1.5 eV": 26, "2 eV": 22, "3 eV": 12, "5 eV": 12}, "plasmonic_quality_−ε1/ε2_at_633_nm": 0.0, "colour_CIELAB": {"L*": 79, "a*": 0, "b*": 4, "C*": 4}, "sunlight_absorbed_by_an_opaque_piece_percent": 44, "daylight_through_a_10_nm_film_percent": 22, "width_of_hyperbolic_range_eV": 0.0, "absorption_of_a_small_sphere_in_water_um2_per_um3": {"400 to 700 nm": 16, "700 to 1350 nm": 3.9}, "mean_interband_ε2_from_800_to_2500_nm": 33}, "ground_state": {"method": "r²SCAN", "program": "dft", "energy_above_hull_meV_per_atom": 64, "magnetic_order": "none"}, "notes_on_the_results": {"notes": ["The free electrons' plasma energy is 2.41 eV (2.3 across c and 2.7 along c). The plasmon is given for light polarised along c, where the crystal conducts best. That polarisation's ε₁ first rises through zero at 0.64 eV, but with an ε₂ of 43 that is too damped to count as a plasmon. The lowest zero that is sharp, or has little loss, is the plasmon at 16.09 eV.", "Up to 8 eV, the mean ε₂ of the transitions between bands has local peaks of 42 at 1.2 eV and 13 at 4.8 eV. For light polarised along c, the ε₂ of the transitions between bands is already over 1 at 0.3 eV, the lowest energy that is looked at, so no onset is given. A clear window, in which it stays under 1 just above the plasmon, is looked for only where the plasmon lies under 5 eV.", "At 633 nm, by axis, ε is 1.7 + 23i across c and −3.6 + 21i along c. Depending on the polarisation, it reflects 55% across c and 58% along c, a contrast of 3 points.", "Between 0.5 and 5 eV, a small sphere of it in water absorbs with its most prominent peak at 4.04 eV, where its cross-section for each volume is 37 μm² per μm³ and ε is 0.78 + 8.3i for the polarisation that absorbs most. The sphere's plasmon needs ε₁ near −3.5 and a small ε₂.", "From 2.45 eV to 3.11 eV, ε₁ is negative for one polarisation and positive for another, and that is the widest of several such stretches. But to count as hyperbolic it has to be larger in size than ε₂ in both, and no such range is 0.05 eV wide. Within that stretch it comes nearest at 2.83 eV, where ε is −2.8 + 13i across c and 2.6 + 12i along c.", "The remaining notes are on the crystal's structure and ground state.", "The crystal lies 64 meV per atom above another structure of this formula, one from our own calculations in space group Cmcm."]}, "run_times": {"this_property": ["r²SCAN single point with independent-particle optics (9 atoms, 504 k-points, 109 bands, k·p interpolation between the k-points): 2.2 min on 4 vCPUs (Intel Xeon)."]}}